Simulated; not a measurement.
{"material": "NiAl(110) on Y-ended YB₂(11−21) (aluminium diboride structure)", "family": "metal films on borides", "design": {"metal": "NiAl(110)", "substrate": "YB2(11-21):Y"}, "interface": "NiAl(110) on Y-ended YB₂(11−21) (aluminium diboride structure)", "metal_structure": "caesium chloride", "model": "A clean film on a clean face, at 0 K. It is strained to a common cell with at least six of its atoms to a layer, and never to a smaller one or a multiple of that, even where the two lattices match, so it usually meets the face at many different sites. The work of adhesion is the work to part them, or twice the metal's surface energy if that is less. The contact angle follows from it by the Young–Dupré equation.", "method": "r²SCAN+rVV10 with PAW at 450 eV, in the DFT code. The learned potential PET-MAD searched for the face's reconstruction and the film's placing, and DFT relaxed the lowest that it found, with the ceramic's lower half held and the film's outer layers rigid. There is no dipole correction. Each material's crystal and surface energy, and an insulator's band edges, were calculated once beforehand, and aren't among this design's timed runs.", "check_against_measurements": {"summary": "The work of adhesion was compared with published wetting, mostly read at second hand (Samsonov 1973, Passerone 2006 and 2007, and others). Nearly all is of liquid drops, whose works were divided by 0.78, the median ratio of the liquids' measured tensions to the calculated surface energies. On 18 pairs, changes were 1.21 J/m² off, against 1.36 for predicting none. All 18 were calculated to wet fully, though 13 were measured at over 90°, perhaps on oxidised faces. Each value is then twice the metal's surface energy, whatever the substrate. With one disputed pair, Cu on TiB₂, the method is no better than predicting no change. The height is unchecked. Those pairs are all on TiB₂, ZrB₂ and HfB₂, so the other borides are unchecked, as are films of Sb, Bi and compounds.", "properties": {"work of adhesion": {"bar": "missed, with an error in a change of 1.21 J/m² where at most 0.45 was allowed, and 55% of signs right where 80% were needed", "least_change_taken_as_resolved": "1.3 J/m²"}}}, "warnings": ["This face's ending names its highest atoms, or an ionic crystal's highest cation, which needn't make up its whole outer plane.", "The film is perfectly ordered, and none of its elements is let gather at a face. Its contact angle is only formal."], "work_of_adhesion_J_per_m2": 1.61, "work_to_part_J_per_m2": 1.61, "work_to_part_before_sides_relax_J_per_m2": 1.89, "work_to_part_by_PET_MAD_J_per_m2": 1.36, "given_back_as_sides_relax_J_per_m2": {"film": 0.19, "ceramic": 0.09}, "contact_angle_degrees": 101, "metal_surface_energy_J_per_m2": 2.0, "ceramic_surface_energy_mean_of_both_faces_J_per_m2": 2.2, "first_layer_above_highest_ceramic_atom_angstrom": 2.37, "first_layer_to_nearest_ceramic_atom": {"Al–Y": {"least_angstrom": 2.76, "mean_angstrom": 3.13, "film_atoms": 6, "film_atoms_near_the_least": 2, "near_means_within_angstrom": 0.35}, "Al–B": {"least_angstrom": 3.2, "mean_angstrom": 3.69, "film_atoms": 6, "film_atoms_near_the_least": 3, "near_means_within_angstrom": 0.35}, "Ni–Y": {"least_angstrom": 2.62, "mean_angstrom": 3.16, "film_atoms": 6, "film_atoms_near_the_least": 2, "near_means_within_angstrom": 0.35}, "Ni–B": {"least_angstrom": 3.46, "mean_angstrom": 3.86, "film_atoms": 6, "film_atoms_near_the_least": 3, "near_means_within_angstrom": 0.35}}, "in_the_top_angstrom_of_a_cell_of_the_bare_face": "1 Y and 2 B", "area_angstrom2": 71.8, "film_principal_strains": [0.038, -0.0014], "angle_as_laid_between_film_shortest_in_plane_bond_and_face_shortest_repeat_degrees": 0.0, "k_mesh": [5, 2, 1], "crystals": ["YB₂ is indexed in P6/mmm, with a = 3.294 Å, c = 3.857 Å, as DFT relaxed it. It started from the Crystallography Open Database's entry 1510853, which PET-MAD relaxed first.", "NiAl is indexed in Pm-3m, with a = 2.857 Å, as DFT relaxed it. It started from the Crystallography Open Database's entry 9008802, which PET-MAD relaxed first."], "structure_relaxed_by_PET_MAD": {"cell_angstrom": [[1.863, -4.718, 0.0], [13.355, 4.718, 0.0], [0.0, 0.0, 27.511]], "elements": ["Y", "Y", "Y", "B", "B", "B", "B", "B", "B", "Y", "Y", "Y", "B", "B", "B", "B", "B", "B", "Y", "Y", "Y", "B", "B", "B", "B", "B", "B", "Y", "Y", "Y", "B", "B", "B", "B", "B", "B", "Y", "Y", "Y", "B", "B", "B", "B", "B", "B", "Y", "Y", "Y", "B", "B", "B", "B", "B", "B", "Al", "Al", "Al", "Al", "Al", "Al", "Ni", "Ni", "Ni", "Ni", "Ni", "Ni", "Al", "Al", "Al", "Al", "Al", "Al", "Ni", "Ni", "Ni", "Ni", "Ni", "Ni", "Al", "Al", "Al", "Al", "Al", "Al", "Ni", "Ni", "Ni", "Ni", "Ni", "Ni", "Al", "Al", "Al", "Al", "Al", "Al", "Ni", "Ni", "Ni", "Ni", "Ni", "Ni"], "positions_angstrom": [[12.224, 1.89, 13.632], [3.926, -2.604, 13.572], [7.053, 2.158, 13.629], [13.777, -0.086, 12.574], [3.627, -0.026, 12.569], [8.704, -0.054, 12.577], [9.657, 1.308, 12.593], [1.365, -3.396, 12.601], [4.575, 1.358, 12.582], [11.205, -0.765, 12.17], [1.052, -0.74, 12.236], [6.126, -0.695, 12.195], [11.883, 3.396, 11.326], [3.58, -1.28, 11.314], [8.635, -1.282, 11.292], [10.797, 1.823, 11.31], [2.503, -2.888, 11.313], [5.705, 1.854, 11.291], [13.302, 1.279, 10.486], [5.009, -3.42, 10.48], [8.221, 1.297, 10.49], [10.77, 0.672, 9.79], [2.487, -4.046, 9.797], [5.694, 0.684, 9.786], [12.951, 3.858, 9.81], [4.658, -0.84, 9.802], [9.729, -0.847, 9.797], [10.422, 3.262, 9.006], [2.14, -1.456, 9.006], [7.212, -1.456, 9.006], [11.887, 1.14, 8.278], [3.605, -3.578, 8.278], [6.814, 1.14, 8.278], [12.918, 2.671, 8.316], [4.636, -2.047, 8.316], [7.846, 2.671, 8.316], [14.478, 0.584, 7.358], [4.333, 0.584, 7.358], [9.405, 0.584, 7.358], [11.895, 0.076, 6.926], [1.75, 0.076, 6.926], [6.822, 0.076, 6.926], [11.606, -1.252, 5.886], [1.461, -1.252, 5.886], [6.534, -1.252, 5.886], [12.118, 2.36, 5.53], [3.836, -2.358, 5.53], [7.045, 2.36, 5.53], [13.877, 3.162, 7.083], [5.595, -1.556, 7.083], [10.668, -1.556, 7.083], [12.735, -0.14, 5.5], [2.59, -0.14, 5.5], [7.662, -0.14, 5.5], [9.456, -4.597, 15.916], [10.42, -0.494, 15.897], [13.169, -1.176, 16.004], [16.176, -2.131, 15.891], [17.1, 1.758, 16.298], [6.622, -3.749, 15.737], [5.638, -1.403, 16.002], [8.527, -2.18, 16.221], [11.326, -2.828, 15.873], [12.281, 1.129, 16.22], [15.243, 0.202, 15.936], [18.058, -0.575, 15.994], [7.043, -1.722, 18.011], [9.998, -2.538, 17.996], [12.688, -3.246, 18.001], [13.809, 0.623, 17.986], [16.599, -0.192, 17.989], [19.471, -0.937, 17.982], [8.02, -4.088, 17.993], [8.998, -0.182, 17.99], [11.818, -0.874, 18.038], [14.688, -1.729, 17.997], [15.627, 2.224, 18.064], [18.594, 1.364, 18.046], [9.437, -4.48, 19.991], [10.421, -0.548, 19.991], [13.268, -1.335, 19.991], [16.115, -2.121, 19.991], [17.098, 1.81, 19.991], [6.591, -3.694, 19.991], [5.659, -1.335, 19.991], [8.506, -2.121, 19.991], [11.353, -2.908, 19.991], [12.336, 1.024, 19.991], [15.183, 0.238, 19.991], [18.03, -0.549, 19.991], [7.082, -1.728, 22.011], [9.929, -2.514, 22.011], [12.776, -3.301, 22.011], [13.76, 0.631, 22.011], [16.607, -0.155, 22.011], [19.453, -0.942, 22.011], [8.014, -4.087, 22.011], [8.998, -0.155, 22.011], [11.845, -0.942, 22.011], [14.691, -1.728, 22.011], [15.675, 2.204, 22.011], [18.522, 1.417, 22.011]]}, "structure_relaxed_by_DFT": {"cell_angstrom": [[1.863, -4.718, 0.0], [13.355, 4.718, 0.0], [0.0, 0.0, 27.511]], "elements": ["Y", "Y", "Y", "B", "B", "B", "B", "B", "B", "Y", "Y", "Y", "B", "B", "B", "B", "B", "B", "Y", "Y", "Y", "B", "B", "B", "B", "B", "B", "Y", "Y", "Y", "B", "B", "B", "B", "B", "B", "Y", "Y", "Y", "B", "B", "B", "B", "B", "B", "Y", "Y", "Y", "B", "B", "B", "B", "B", "B", "Al", "Al", "Al", "Al", "Al", "Al", "Ni", "Ni", "Ni", "Ni", "Ni", "Ni", "Al", "Al", "Al", "Al", "Al", "Al", "Ni", "Ni", "Ni", "Ni", "Ni", "Ni", "Al", "Al", "Al", "Al", "Al", "Al", "Ni", "Ni", "Ni", "Ni", "Ni", "Ni", "Al", "Al", "Al", "Al", "Al", "Al", "Ni", "Ni", "Ni", "Ni", "Ni", "Ni"], "positions_angstrom": [[12.209, 1.9, 13.619], [3.893, -2.587, 13.555], [7.02, 2.193, 13.629], [13.819, -0.1, 12.54], [3.658, -0.039, 12.535], [8.75, -0.065, 12.557], [9.692, 1.291, 12.533], [1.398, -3.414, 12.569], [4.601, 1.337, 12.565], [11.231, -0.774, 12.138], [1.077, -0.752, 12.21], [6.148, -0.706, 12.171], [11.883, 3.398, 11.28], [3.587, -1.289, 11.272], [8.647, -1.286, 11.256], [10.802, 1.829, 11.271], [2.506, -2.888, 11.274], [5.714, 1.857, 11.263], [13.306, 1.275, 10.479], [5.016, -3.421, 10.478], [8.222, 1.295, 10.482], [10.781, 0.671, 9.756], [2.497, -4.041, 9.762], [5.704, 0.688, 9.757], [12.967, 3.853, 9.766], [4.675, -0.847, 9.764], [9.746, -0.854, 9.76], [10.422, 3.262, 9.006], [2.14, -1.456, 9.006], [7.212, -1.456, 9.006], [11.887, 1.14, 8.278], [3.605, -3.578, 8.278], [6.814, 1.14, 8.278], [12.918, 2.671, 8.316], [4.636, -2.047, 8.316], [7.846, 2.671, 8.316], [14.478, 0.584, 7.358], [4.333, 0.584, 7.358], [9.405, 0.584, 7.358], [11.895, 0.076, 6.926], [1.75, 0.076, 6.926], [6.822, 0.076, 6.926], [11.606, -1.252, 5.886], [1.461, -1.252, 5.886], [6.534, -1.252, 5.886], [12.118, 2.36, 5.53], [3.836, -2.358, 5.53], [7.045, 2.36, 5.53], [13.877, 3.162, 7.083], [5.595, -1.556, 7.083], [10.668, -1.556, 7.083], [12.735, -0.14, 5.5], [2.59, -0.14, 5.5], [7.662, -0.14, 5.5], [9.459, -4.596, 15.904], [10.422, -0.492, 15.885], [13.169, -1.154, 15.985], [16.204, -2.16, 15.863], [17.108, 1.762, 16.282], [6.622, -3.739, 15.741], [5.636, -1.403, 15.998], [8.554, -2.183, 16.205], [11.332, -2.836, 15.935], [12.259, 1.155, 16.19], [15.277, 0.17, 15.955], [18.066, -0.565, 16.03], [7.05, -1.722, 17.98], [9.997, -2.537, 17.985], [12.694, -3.238, 17.984], [13.809, 0.635, 17.95], [16.601, -0.183, 17.981], [19.483, -0.944, 17.972], [8.02, -4.09, 17.977], [8.999, -0.182, 17.971], [11.822, -0.863, 18.025], [14.696, -1.722, 17.974], [15.626, 2.235, 18.047], [18.61, 1.358, 18.027], [9.44, -4.477, 19.961], [10.424, -0.546, 19.961], [13.27, -1.332, 19.961], [16.117, -2.118, 19.961], [17.101, 1.813, 19.961], [6.593, -3.691, 19.961], [5.662, -1.332, 19.961], [8.508, -2.118, 19.961], [11.355, -2.905, 19.961], [12.339, 1.027, 19.961], [15.186, 0.241, 19.961], [18.033, -0.546, 19.961], [7.085, -1.725, 21.981], [9.932, -2.512, 21.981], [12.779, -3.298, 21.981], [13.762, 0.634, 21.981], [16.609, -0.153, 21.981], [19.456, -0.939, 21.981], [8.017, -4.084, 21.981], [9.0, -0.152, 21.981], [11.847, -0.939, 21.981], [14.694, -1.725, 21.981], [15.678, 2.206, 21.981], [18.524, 1.42, 21.981]]}, "run_times": ["search of a film's placings with PET-MAD (102 atoms): 57 s on 16 vCPUs (AMD EPYC).", "r²SCAN+rVV10 relaxation of a slab, 5 runs (48 to 102 atoms): 30 to 113 s each on 16 vCPUs (AMD EPYC)."]}